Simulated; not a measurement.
{"formula": "LaAuIn", "space_group": "P-62m", "property": "electron–phonon coupling and superconductivity", "method": {"name": "Harmonic phonons and their coupling to the electrons by linear response in r²SCAN, without spin–orbit coupling, and then the isotropic Eliashberg equations, with an assumed μ* of 0.13, the conventional value (arXiv:cond-mat/9604124), which we take at the phonons' root mean square energy", "program": "dft", "known_error": "In our tests on 39 superconductors it gave 0.3 to 5.5 times the measured transition temperature, and typically 1.3 times, on 20 its λ was typically 1.5 times the value inferred from experiment, and a few metals that hardly superconduct, or don't, got transitions of up to 12 K."}, "notes": ["The mesh of phonons stands for a supercell 13 Å wide. The electrons' smearing of 0.4 eV, with which the phonons were calculated, can hide a weak charge-density wave. For the sums over the Fermi surface, the phonons and their coupling were interpolated onto a much denser mesh.", "With an eighth of the points on the mesh for the Fermi surface, λ comes out within 1%. The full mesh's density of states is within 3% of the converged one. The phonons' own mesh wasn't refined. At q = (0, 0, 0.5) and q = (0.5, 0, 0.5) in the reciprocal axes of the cell that is given, where a distortion would double the primitive cell, the phonons are merely interpolated, so an instability there could be missed.", "Spin–orbit coupling is left out, which may matter with Au.", "A transition temperature of zero means that none was found down to 0.1 K."], "caution": "The crystal's structure or ground state is in some doubt; see the notes after the results.", "values": {"electron_phonon_coupling_lambda": 0.27, "lambda_by_the_element_that_moves": {"La": 0.09, "Au": 0.11, "In": 0.07}, "three_lowest_branches_share_of_lambda_percent": 28, "most_strongly_coupled_share_of_the_zone_that_gives_half_of_lambda_percent": 44, "superconducting_temperature_K": 0.0, "superconducting_temperature_at_other_mu_star_K": {"0.10": 0, "0.16": 0}, "superconducting_temperature_anisotropic_K": 0.0, "sommerfeld_coefficient_with_phonon_enhancement_mJ_per_K2_per_mol_of_formula_units": 3.8, "states_of_both_spins_at_fermi_level_per_eV_per_atom": 0.43, "plasma_energy_eV": 2.8, "root_mean_square_fermi_speed_1e6_m_per_s": 0.42, "coupling_weighted_logarithmic_mean_phonon_energy_meV": 8.8, "coupling_weighted_root_mean_square_phonon_energy_meV": 10, "lambda_times_mean_square_phonon_energy_meV2": 28, "phonon_energy_below_which_half_of_lambda_lies_meV": 9.2, "highest_phonon_energy_meV": 19}, "structure": {"cell": {"a": 7.835, "c": 4.305}, "sites": [["La", "3f", 0.4143, 0, 0], ["Au", "1a", 0, 0, 0], ["Au", "2d", "1/3", "2/3", 0.5], ["In", "3g", 0.7546, 0, 0.5]], "relaxed_in": "r²SCAN", "starting_structure": "a measured one from the Crystallography Open Database"}, "ground_state": {"method": "r²SCAN", "program": "dft", "energy_above_hull_meV_per_atom": 0, "magnetic_order": "none"}, "notes_on_the_results": {"notes": ["The remaining notes are on the crystal's structure and ground state.", "Learned potentials relaxed some other structures of this formula and put them higher, and DFT didn't calculate them, so one may still be lower."]}, "run_times": {"this_property": ["r²SCAN single point, 2 runs (9 atoms): 11 s (54 k-points) and 26 s (588 k-points) on 4 vCPUs (AMD EPYC).", "r²SCAN relaxation (9 atoms, 225 k-points, 4 steps): 21 s on 4 vCPUs (AMD EPYC).", "r²SCAN DFPT electron–phonon coupling with its ground state, Boltzmann resistivity and Eliashberg equations (9 atoms, 324 k-points, 12-point q-mesh, 6,144-point fine k- and q-mesh): 7.5 min on 60 vCPUs (Intel Xeon).", "Together these used 7.6 vCPU-hours."]}}